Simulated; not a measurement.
{"formula": "MnAs4", "space_group": "C2/m", "property": "orbital make-up of the electronic states", "method": {"name": "r²SCAN, with Löwdin's projections of the states", "program": "our DFT code", "known_error": "In our tests on 61 crystals, our DFT code and VASP agreed within 0.05 eV on a centre and 1 point on a share nine times in ten, but another choice of orbitals often changes a share by 10 to 60% of itself, and typically moves a centre by 0.1 eV, or by 0.3 for an early metal's d and 0.7 for a metal's p."}, "notes": ["Our DFT code projects the states on free atoms' orbitals, made orthogonal by Löwdin's method, and our own script averages over energy, so counts and shares are approximate.", "A shell's centre is the mean energy of the middle 80% of its filled states, over all its element's atoms, and its marks are the means around their 10% and 90% points. Its count includes its share of the bonds, so a formally empty shell has one too.", "Energies are from the Fermi level, and states are counted down to −12 eV, or −17 for As 4s and As 4p. A shell may have gaps between its marks, so its centre is a mean and needn't be a level. Weight in a distant band can pull a mark far out, and the centre too.", "Densities of states are of both spins, and are converged to about 5%, except beside narrow peaks and in dips. Those at the Fermi level are averaged over about 0.1 eV, so beside a steep edge they take in its tail.", "The rest of the states lies in shells that aren't named, such as most elements' outer s, or in no orbital, as between the atoms. Most metals' empty p shells aren't projected on, so their neighbours' counts and shares take in part of that weight.", "The remaining notes are on the crystal's structure and ground state.", "r²SCAN can give a metal moments that are too large, or that the real one lacks, and can choose the wrong order."], "structure": {"cell": {"a": 10.882, "b": 3.878, "c": 5.25, "beta": 106.35}, "sites": [["Mn", "2a", 0, 0, 0], ["As", "4i", 0.2292, 0, 0.3358], ["As", "4i", 0.4402, 0, 0.257]], "relaxed_in": "r²SCAN", "starting_structure": "a calculated one from the Alexandria database"}, "values": {"filled_shells": {"Mn 3d": {"electrons_per_atom": 5.5, "centre_eV": -3.37, "lower_mark_eV": -4.7, "upper_mark_eV": -1.3}, "As 4s": {"electrons_per_atom": 1.7, "centre_eV": -11.43, "lower_mark_eV": -14.3, "upper_mark_eV": -5.8}, "As 4p": {"electrons_per_atom": 3.4, "centre_eV": -3.94, "lower_mark_eV": -8.6, "upper_mark_eV": -1.4}}, "states_at_the_fermi_level_per_eV_per_atom": 0.4, "mean_states_per_eV_per_atom_in_ranges_from_the_fermi_level": {"−1.5 to 0 eV": 0.32, "−0.3 to 0 eV": 0.4, "0 to 0.3 eV": 0.38, "0 to 1.5 eV": 0.52}, "shares_at_the_fermi_level_percent": {"As 4p": 57, "Mn 3d": 30, "As 4s": 8, "the rest": 5}, "states_at_the_fermi_level_per_eV_per_atom_of_its_element": {"Mn 3d": 0.6, "As 4s": 0.043, "As 4p": 0.29}}, "ground_state": {"method": "r²SCAN", "program": "our DFT code", "energy_above_hull_meV_per_atom": 76, "magnetic_order": "antiferromagnetic"}, "notes_on_the_results": {"notes": ["Within 1.5 eV of the Fermi level the density of states, per eV and atom and averaged over about 0.1 eV, is highest (0.76) at the upper end of that range. Within 1.5 eV of the Fermi level it is lowest (0.18) at −1.40 eV.", "The remaining notes are on the crystal's structure and ground state.", "The crystal's relaxation began in space group P-1 with 10 atoms in the primitive cell, and ended within 0.03 Å of the higher symmetry of space group C2/m."]}, "run_times": {"this_property": ["Our DFT code, r²SCAN single point with density of states (20 atoms, 120 k-points, 720-point k-mesh for the density of states, spin-polarised): 4.1 min on 16 vCPUs (AMD EPYC)."]}}